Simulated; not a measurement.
{"formula": "InGaAs2", "space_group": "P-4m2", "property": "point defect", "of": {"defect": "Ga on In's site"}, "method": {"name": "r²SCAN+rVV10 supercell at one k-point, searched from several starting structures in PBEsol, corrected for its size, and set against HSE06's band edges", "program": "VASP 6.6.1, with our DFT code for the band edges and the permittivity, and pydefect 0.10.1 for the correction", "known_error": "This sort of defect wasn't checked systematically, but donors' levels deeper than 0.1 eV were 0.4 eV from measured ones on average, and anion vacancies' 0.6 eV; formation energies were 0.5 eV off for Schottky and Frenkel pairs, nearly all in halides, and a like calculation of neutral oxygen vacancies was 0.8 eV off."}, "notes": ["An electron that might trap itself beside it wasn't sought. Only the nearest neighbours are listed, so longer bonds may be left out."], "caution": "Some of these results are doubtful; see the notes after them.", "structure": {"cell": {"a": 4.136, "c": 5.898}, "sites": [["In", "1a", 0, 0, 0], ["Ga", "1c", 0.5, 0.5, 0.5], ["As", "2g", 0, 0.5, 0.2702]], "relaxed_in": "r²SCAN+rVV10", "starting_structure": "a calculated one from the Materials Project"}, "values": {"host_band_gap_eV": 0.7, "stable_charges": [0], "transition_levels": [], "formation_energy_with_fermi_level_at_valence_band_top_eV": {"0": -0.01}, "formation_energy_with_fermi_level_in_mid_gap_eV": -0.01, "growth_for_these_energies": {"favours_the_defect": "most", "chemical_potentials_from_elements_at_0_K_eV": {"Ga": -0.16, "In": 0.0}, "in_equilibrium_with": ["the phases into which the crystal would decompose, in its place", "solid GaAs from the Materials Project"]}}, "ground_state": {"method": "r²SCAN+rVV10", "program": "our DFT code", "energy_above_hull_meV_per_atom": 23, "magnetic_order": "none"}, "notes_on_the_results": {"notes": ["Charges from +2 to −2 were calculated, in a supercell of 48 atoms whose images lie 11.0 Å apart. There, at one mean-value k-point, away from Γ, VASP relaxed 13 defect structures with PBEsol, and then, with r²SCAN+rVV10, the best at each charge that the defect held. A relaxation stops, often at its first step in the second functional, once it is predicted to gain under 4 meV more in the first or 8 meV in the second, and that gain is counted. One that runs out of steps may have up to 50 meV left. The size correction (after Kumagai and Oba) uses a static permittivity of 14.7 to 15.3 by axis. Across a direct gap of only 0.37 eV that permittivity may be too large, and so the correction too small.", "Aligned by the mean electrostatic potential, HSE06's valence-band top lies 0.15 eV below r²SCAN+rVV10's, and its conduction-band bottom 0.21 eV above r²SCAN+rVV10's, whose gap is 0.34 eV with the supercell's settings. Unless it is said below, a deep level stays put while those edges move, so its depth changes by that edge's shift.", "The defect is neutral at every Fermi level, with no level in the gap.", "At a charge of 0, it has 4 As at 2.47 Å, where In had 4 As at 2.61 Å.", "These energies put the crystal 23 meV per atom above its competing phases of other formulas, which is within the functional's error, so it is taken as level with them, which narrows the chemical potentials' range or fixes them.", "When neutral it costs about nothing, so it mixes freely with the host.", "The remaining notes are on the crystal's structure and ground state.", "Another structure of this formula, one from Alexandria in space group I-42d, lies 15 meV per atom below the crystal.", "In r²SCAN+rVV10, a gap as narrow as this crystal's is often half the real one, or less."]}, "run_times": {"this_property": ["Our DFT code, r²SCAN single point, 2 runs (4 atoms): 5 s (96 k-points) and 10 s (392 k-points) on 4 vCPUs (AMD EPYC).", "Our DFT code, r²SCAN single point with band energies, 4 runs (4 atoms): from 6 s (216 k-points, bands at 3 k-points) to 14 s (216 k-points, bands at 138 k-points) on 4 vCPUs (AMD EPYC), summing to 34 s.", "Our DFT code, HSE06 single point with band energies (4 atoms, 245 k-points, bands at 1 k-point): 33 s on 16 vCPUs (AMD EPYC).", "Our DFT code, r²SCAN DFPT Γ-point phonons, permittivity and Born charges with their ground state (4 atoms, 392 k-points, further k-points of its own for the field's response): 38 s on 16 vCPUs (AMD EPYC).", "pydefect, finite-size charge corrections, 12 runs: 2 to 3 s each on 4 vCPUs (AMD EPYC), summing to 33 s.", "Its runs, timed or not, include those on the perfect crystal, and any on an element, but not those behind its hull of competing phases."]}}